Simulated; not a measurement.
{"formula": "ScSbTe3", "space_group": "Pnma", "property": "point defect", "of": {"defect": "interstitial Sc"}, "method": {"name": "HSE06 supercell at one k-point, with the atoms held where r²SCAN+rVV10 left them after a search in PBEsol, and corrected for its size", "program": "VASP 6.6.1, with our DFT code for the band gap and the permittivities, and pydefect 0.10.1 for the correction", "known_error": "This sort of defect wasn't checked systematically, but donors' levels deeper than 0.1 eV were 0.3 eV from measured ones on average, and anion vacancies' 0.5 eV."}, "notes": ["Charges from +3 to −1 were calculated, in a supercell of 60 atoms whose images lie 10.5 Å apart. There, at one mean-value k-point, away from Γ, VASP relaxed 14 defect structures with PBEsol, and then, with r²SCAN+rVV10, the best at each charge that the defect held. A relaxation stops, often at its first step in the second functional, once it is predicted to gain under 4 meV more in the first or 8 meV in the second, and that gain is counted. One that runs out of steps may have up to 50 meV left. The size correction (after Kumagai and Oba) uses a static permittivity of 19 to 35 by axis.", "Where Sc has a partly filled d or f shell, its levels are less sure, since its structures and spins come from semilocal functionals, and a hybrid too can misplace such a shell.", "Each charge's spin was chosen at a k-point that splits degenerate levels, and in PBEsol unless another came close there, so a higher one may be the true one. Only its likeliest places were calculated, so a lower one may have been missed. Only the nearest neighbours are listed, so longer bonds may be left out.", "The remaining notes are on the crystal's structure and ground state.", "Without spin–orbit coupling, a narrow gap in r²SCAN+rVV10 of a compound of Sb, Te, Hg or Tl can be too wide as well as too narrow.", "With spin–orbit coupling a gap in r²SCAN+rVV10 is usually too narrow, so it needn't be nearer the real one than the gap without."], "caution": "The crystal's structure or ground state is in some doubt; see the notes after the results.", "values": {"host_band_gap_eV": 1.15, "stable_charges": [3, 2, 0], "transition_levels": [{"charges": "+3/+2", "above_valence_band_eV": 0.67, "below_conduction_band_eV": 0.48}, {"charges": "+2/0", "above_valence_band_eV": 0.8, "below_conduction_band_eV": 0.35}]}, "structure": {"cell": {"a": 10.54, "b": 4.187, "c": 14.708}, "sites": [["Sc", "4c", 0.1518, 0.25, 0.0357], ["Sb", "4c", 0.047, 0.25, 0.6447], ["Te", "4c", 0.1666, 0.25, 0.4688], ["Te", "4c", 0.2885, 0.25, 0.2102], ["Te", "4c", 0.4944, 0.25, 0.6212]], "relaxed_in": "r²SCAN+rVV10", "starting_structure": "a calculated one from the Alexandria database"}, "ground_state": {"method": "r²SCAN+rVV10", "program": "our DFT code", "energy_above_hull_meV_per_atom": 21, "magnetic_order": "none"}, "notes_on_the_results": {"notes": ["VASP then ran HSE06 on six of the defect's structures and on the perfect cell, with the atoms held. Those are the states that were stable in r²SCAN or might become so, with any other spin that lay lowest in PBEsol but that neither of the two could hold, and the hybrid hasn't tested any other charge. The valence-band top is the perfect cell's highest level, moved by r²SCAN's step from its k-point to the true top, and the gap of 1.2 eV is HSE06's by our DFT code. These values leave out spin–orbit coupling, which narrows the ground state's gap by 0.16 eV.", "As the Fermi level rises through the gap, the defect's charge goes from +3 to +2, then 0. (+3/+2) lies 0.67 eV above the valence-band top and 0.48 eV below the conduction-band bottom. (+2/0) lies 0.80 eV above the valence-band top and 0.35 eV below the conduction-band bottom. It takes more than one electron at once (negative U), and there the charge +1 lies 0.29 eV higher. No negative state was found to be stable in the gap (though the crossing (0/−1) lies only 0.13 eV inside the conduction band).", "Counting from the valence-band top, the study from r²SCAN+rVV10's energies, in the same gap, has (+3/+2) at 0.60 eV; (+2/0) at 0.78 eV.", "At a charge of +3, it has 5 Te at 2.82 to 2.94 Å, 1 Sb at 3.16 Å and 1 Sc at 3.36 Å. At a charge of +2, with one unpaired electron and 59% of the atoms' spin on one Sc, it has 5 Te at 2.84 to 2.97 Å, 1 Sc at 3.14 Å and 1 Sb at 3.17 Å. At a charge of 0, with one unpaired electron and 38% of the atoms' spin on one Sb, it has 4 Te at 2.72 to 2.94 Å, 3 Sb at 3.02 to 3.25 Å and 1 Sc at 3.28 Å, and one Sb atom has moved 1.1 Å away from it.", "The remaining notes are on the crystal's structure and ground state.", "The ground state's band edges weren't searched for again with spin–orbit coupling, so its gap with that may be too wide."]}, "run_times": {"this_property": ["Our DFT code, r²SCAN single point, 2 runs (20 atoms): 11 s (16 k-points) and 35 s (60 k-points) on 4 vCPUs.", "Our DFT code, r²SCAN single point with band energies, 2 runs (20 atoms, 48 k-points): 9 s (bands at 12 k-points) and 27 s (bands at 75 k-points) on 16 vCPUs (AMD EPYC).", "Our DFT code, r²SCAN single point with band energies (20 atoms, 32 k-points, bands at 4 k-points): 28 s on 4 vCPUs (Intel Xeon 6975P-C).", "Our DFT code, HSE06 single point with band energies (20 atoms, 24 k-points, bands at 5 k-points): 6.2 min on 32 vCPUs (AMD EPYC).", "Our DFT code, r²SCAN DFPT Γ-point phonons, permittivity and Born charges with their ground state (20 atoms, 48 k-points, 180-point k-mesh for the density and further k-points of its own for the field's response): 19 s on one H100 GPU.", "Our DFT code, r²SCAN DFPT Γ-point phonons with their ground state (20 atoms, 144 k-points): 6.0 min on 16 vCPUs (AMD EPYC).", "pydefect, finite-size charge corrections, 26 runs: 2 to 5 s each on 4 vCPUs, summing to 69 s.", "Its runs, timed or not, include those on the perfect crystal, and the semilocal search for the defect's structures."]}}